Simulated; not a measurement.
{"step": "Si–H → H in one of that atom's back bonds, in a cell of charge −1", "site": "a dangling bond on Si, backed by three Si", "place": "0.9 Å into the Si from interface 1, the upper (001) face of Si under Al₂O₃", "stack": "Al₂O₃ on Si(001)", "series": ["H that leaves one passivated site, to end in a back bond (at H108, a dangling bond on Si, backed by three Si) in a stack of Al₂O₃ on Si(001), by the charge", "the step X–H → H in one of that atom's back bonds, in a cell of charge −1 (X is the site's own atom), at the dangling bonds in a stack of Al₂O₃ on Si(001)"], "model": "The clean cell has 255 atoms and is 10.9 × 10.9 Å in the plane. It repeats 17 Å of Si and 15 Å of amorphous Al₂O₃, with no vacuum. The cell is a periodic stack of 17 Å of Si(001), at its own r²SCAN lattice in the plane, and 15 Å of amorphous Al₂O₃, of about 3.2 g/cm³. The channel's two faces have 24 Si–O and 4 Si–H bonds, and 2 Si–Si between their own atoms. The film has just enough oxygen to close every shell. The learned potentials NEP89 and PET-MAD melted the film and cooled it over about 110 ps, with restraints that kept the faces' chosen bonds, the layers and a small dipole, and kept it from crystallising. It was chosen from several such quenches for a clean gap and a weak field in the channel, in r²SCAN. r²SCAN made and undid 12 defects in it, to let it settle, and relaxed its atoms and its period. A real interface has many local structures, and this is only one model. The disorder of so small a cell leaves a built-in field of about 0.7 V/nm in the film, in HSE06, which shifts its levels with depth.", "method": "Plane-wave PAW DFT in our DFT code, with waves that fade out about a cutoff of 510 eV and end at 561, the one k-point (¼, ¼, ¼) and 0.01 eV of Gaussian smearing. A model of springs sketched routes for this step, with its possible partners and the sides from which they meet. PET-MAD and another learned potential followed those, and proposed 4 routes. The meta-GGA r²SCAN took a single point at each one's top, and relaxed the ends of each, with all atoms free in a fixed lattice. It ran a climbing-image nudged elastic band of five inner images on 1 of them. The screened hybrid HSE06 then relaxed that route's ends and band again. The values in the double range-separated hybrid HISS are single points on HSE06's structures. A charge's periodic images are removed by this study's own solution of Komsa and Pasquarello's model for layered dielectrics. A band edge is the bulk's in the same functional, lined up by the potential in its layer. Every functional's start, top and end were solved with a search for lower electronic states. This is one step at one site of one model, and another mechanism can be lower. The energies have no vibrations, tunnelling or temperature.", "known_errors": "Against 10 measured activation energies of H₂'s reaction with dangling bonds and of the H's loss, with zero-point terms, HSE06 was 0.35 eV off on average (16% of their size). That missed our marks, but beat predicting no change between like cases. The others' mean misses were: HISS 0.36 eV (17%), r²SCAN 0.39 eV (18%). At the Si and Ge of a channel, its barriers counted from H₂ in the gas were on average 0.33 eV too low (21%), and its energies to free an H atom 0.48 eV too high (18%). Some of the measured barriers count from H₂ dissolved in the oxide, which could move that first error by 0.1 eV (6%) either way. Those are all in Si, SiGe, SiC or SiO₂, and no other material's, passivant's or step's energy was checked. This stack's HSE06 barrier for holes from Si into amorphous Al₂O₃, as a mean over its interfaces, is 0.44 eV (14%) under the median of 4 laboratories' measurements, which span 0.8 eV. This stack's HSE06 barrier for electrons from the valence edge of Si into amorphous Al₂O₃, as a mean over its interfaces, is 0.74 eV (22%) under the median of 2 laboratories' measurements. In 162 cases drawn at random, a wider search from another seed found a top over 0.1 eV lower in r²SCAN for 11, by up to 1.05 eV (65% of its barrier). In 124 cases, VASP's r²SCAN barrier on the same structures differed by 0.01 eV on average (0.9%).", "notes": ["In HSE06 the path passes a well of at least 0.21 eV, so it is more than one step, and only one of its tops was climbed.", "In r²SCAN the path passes a well of at least 0.30 eV, so it is more than one step, and only one of its tops was climbed.", "In HSE06, HISS and r²SCAN the start has an electron in the stack's own bands, or on atoms further from the site. Its energy then may depend on this thin cell, so no barrier or reaction energy uses it.", "In HSE06, HISS and r²SCAN the end has an electron in the stack's own bands, or on atoms further from the site. Its energy then may depend on this thin cell, so no barrier or reaction energy uses it."], "conventions": "The reaction energy is the end's less the start's. Each is this route's own local minimum, with the reactants or the products side by side, and their lowest form can lie well under it. Atoms keep their numbers in the clean stack, but for added ones and the site's own H, which follow those, and z runs across the layers. Each near atom is given in one periodic image, so a bond may cross the cell's edge. An IAO charge is an atom's charge in our DFT code's intrinsic atomic orbitals. This thin cell's gap is wider than the bulk's, so it can hold a carrier on atoms that it would leave in a thick layer.", "bonds_in_HSE06": {"broken": ["Si97–Si98"], "formed": ["Si97–Al127", "Si98–H256"]}, "eV over the neutral passivated site alone and an electron at the conduction edge of Si": {"top": {"HSE06": 1.97, "HISS": 2.13, "r²SCAN": 1.89}}, "paths": {"HSE06": {"distance_along_it_angstrom": [0.0, 0.98, 1.9, 2.66, 3.56, 4.7, 5.53], "uncorrected_energy_eV": [0.0, 1.37, 1.46, 1.24, 1.58, 1.06, 0.94], "lengths_angstrom": {"Si97–Si98": [2.38, 3.06, 3.78, 4.31, 3.46, 3.24, 2.88], "Si97–Al127": [3.1, 3.22, 3.12, 2.99, 2.88, 2.6, 2.57], "Si98–H256": [3.06, 2.9, 2.63, 2.93, 1.93, 1.53, 1.61]}}, "r²SCAN": {"distance_along_it_angstrom": [0.0, 1.03, 1.85, 2.75, 3.75, 4.69, 5.53], "uncorrected_energy_eV": [0.0, 1.34, 1.34, 1.04, 1.47, 1.05, 0.93], "lengths_angstrom": {"Si97–Si98": [2.39, 3.23, 4.0, 4.47, 3.49, 3.19, 2.93], "Si97–Al127": [3.09, 3.26, 3.17, 2.98, 2.88, 2.63, 2.57], "Si98–H256": [3.08, 3.0, 2.95, 3.06, 1.96, 1.59, 1.61]}}}, "hydrogen's_vibrations_in_r²SCAN": {"moving_atoms_with_all_others_held": ["H256"], "harmonic_modes_per_cm": {"start": [639, 732, 2123], "top": ["347i", 610, 1717], "end": [669, 1126, 1699]}, "zero_point_energy_to_add_eV": {"barrier": {"H": -0.072, "D": -0.051}, "reverse_barrier": {"H": -0.072, "D": -0.051}, "reaction_energy": {"H": 0.0, "D": 0.0}}}, "electrons_in_HSE06": {"gap of Si, eV": 1.13, "start": {"iao_charges": {"H256": -0.07, "Si97": 0.07, "Si98": 0.53}, "hirshfeld_spins": {"Si73": 0.02, "Si81": 0.02, "Si82": 0.02, "Si66": 0.02}}, "top": {"iao_charges": {"H256": -0.11, "Si97": -0.08, "Si98": 0.51}, "hirshfeld_spins": {"Si98": 0.3, "Si97": 0.15, "Si89": 0.06, "Si90": 0.06}, "localised orbitals over the valence edge of Si": [{"eV": 0.24, "spin": "down", "filling": 1.0, "largest_shares": {"Si97": 0.29, "Si94": 0.09, "O216": 0.07, "H256": 0.06}}, {"eV": 1.18, "spin": "up", "filling": 1.0, "largest_shares": {"Si98": 0.23, "Si97": 0.15, "H256": 0.07, "Si89": 0.05}}]}, "end": {"iao_charges": {"H256": -0.12, "Si97": 0.06, "Si98": 0.77}, "hirshfeld_spins": {"Si66": 0.02, "Si57": 0.02, "Si58": 0.02, "Si63": 0.02}}}, "ends_in_HSE06": {"start": [{"atom": "H256", "bonds_angstrom": {"Si97": 1.496}}, {"atom": "Si97", "bonds_angstrom": {"H256": 1.496, "Si94": 2.312, "Si91": 2.314, "Si98": 2.378}, "bond_angles_degrees": [102.2, 105.8, 106.5, 107.0, 111.1, 122.3]}, {"atom": "Si98", "bonds_angstrom": {"O109": 1.674, "Si90": 2.332, "Si89": 2.359, "Si97": 2.378}, "bond_angles_degrees": [96.0, 108.3, 108.7, 108.8, 115.7, 118.1]}], "end": [{"atom": "H256", "bonds_angstrom": {"Si98": 1.615, "Si97": 1.643}, "bond_angles_degrees": [124.2]}, {"atom": "Si97", "bonds_angstrom": {"H256": 1.643, "Si91": 2.333, "Si94": 2.376, "Al127": 2.567}, "bond_angles_degrees": [81.8, 86.5, 100.7, 112.4, 117.1, 130.6]}, {"atom": "Si98", "bonds_angstrom": {"H256": 1.615, "O109": 1.621, "Si90": 2.317, "Si89": 2.32}, "bond_angles_degrees": [89.9, 90.6, 106.6, 116.1, 118.7, 122.1]}]}, "near_atoms_in_HSE06_angstrom": {"start": {"H256": [-1.04, -0.61, 0.85], "Si97": [-0.74, -0.32, -0.59], "Si98": [0.94, 1.36, -0.43], "O109": [0.95, 1.43, 1.25], "Al127": [0.39, -0.08, 2.29], "Si91": [0.24, -2.15, -1.61], "Si94": [-2.6, 0.73, -1.45], "O216": [0.27, -1.79, 2.34], "O205": [-0.87, 1.12, 2.72], "Si90": [2.89, 0.54, -1.42], "Si82": [1.65, -0.83, -2.92], "Al153": [-0.15, 2.69, 2.26], "Si81": [-1.27, 2.01, -2.92], "Si89": [0.22, 3.26, -1.62], "Si100": [1.46, -3.69, -0.36], "Si73": [0.19, 0.59, -4.14], "O245": [-3.32, -0.33, 2.64], "Al169": [-2.27, 0.66, 3.66], "O110": [-0.78, 4.11, 1.24], "Si101": [4.39, -0.5, 0.1], "Al214": [-0.37, -3.05, 3.39], "O238": [1.28, 3.73, 2.64], "O139": [-1.95, -2.21, 3.85], "Si99": [-0.69, 4.88, -0.22], "O115": [-3.59, -3.07, 1.43], "Al249": [-3.46, -2.19, 2.96]}, "top, those over 0.1 Å from the start": {"H256": [0.0, 0.0, 0.0], "Si97": [-1.26, -0.98, -0.03], "Si98": [1.1, 1.53, -0.42], "O109": [0.97, 1.53, 1.23], "Al127": [0.36, -0.09, 2.18], "Si91": [0.14, -2.13, -1.53], "Si94": [-2.48, 0.6, -1.31], "Si82": [1.6, -0.82, -2.81], "Si81": [-1.23, 1.96, -2.81]}, "end, those over 0.1 Å from the start": {"H256": [0.18, 0.6, -1.1], "Si97": [-0.71, -0.47, -0.23], "Si98": [1.2, 1.67, -0.44], "O109": [0.94, 1.63, 1.16], "Al127": [0.29, -0.15, 2.11], "Si94": [-2.5, 0.66, -1.32], "Si90": [2.98, 0.58, -1.43], "Si89": [0.24, 3.38, -1.68]}}, "other_routes_in_r²SCAN": ["Its end relaxed to the start's bonds, or most of the way.", "Its end relaxed to the start's bonds, or most of the way."], "run_times": ["r²SCAN relaxation in our DFT code (255 atoms): 63 s on 16 vCPUs (AMD EPYC).", "r²SCAN single point with a search for lower states in our DFT code, 4 runs (255 atoms): 123 to 264 s each on 16 vCPUs (AMD EPYC, Intel Xeon 6975P-C).", "sketches of the reaction's routes from a model of springs: 5 s on 2 vCPUs (Intel Xeon).", "searches for saddles and their ends with a learned potential, and not DFT (255 atoms): 18 s on one shared H100.", "r²SCAN single point in our DFT code, 4 runs (255 atoms): 67 to 198 s each on 16 vCPUs (AMD EPYC, Intel Xeon, Intel Xeon Platinum 8259CL).", "r²SCAN relaxation of a reaction's end in our DFT code, 6 runs (255 atoms): 140 to 500 s each on 16 vCPUs (AMD EPYC, Intel Xeon, Intel Xeon 6975P-C).", "search of the reaction's routes with the learned potential PET-MAD (255 atoms): 840 s on 16 vCPUs (AMD EPYC).", "r²SCAN elastic band in our DFT code (255 atoms): 2,988 s on 16 vCPUs (Intel Xeon 6975P-C).", "HSE06 relaxation in our DFT code (255 atoms): 289 s on 16 vCPUs (AMD EPYC).", "HSE06 single point with a search for lower states in our DFT code (255 atoms): 433 s on 32 vCPUs (AMD EPYC).", "HSE06 relaxation of a reaction's end in our DFT code, 2 runs (255 atoms): 21 s each on one H100.", "HSE06 elastic band in our DFT code (255 atoms): 261 s on one H100.", "HSE06 single point with a search for lower states in our DFT code, 3 runs (255 atoms): 35 to 41 s each on one H100.", "HISS single point with a search for lower states in our DFT code, 3 runs (255 atoms): 47 to 55 s each on one H100.", "HISS single point with a search for lower states in our DFT code (255 atoms): 512 s on 32 vCPUs (AMD EPYC).", "r²SCAN displacements of hydrogen in our DFT code, 3 runs (255 atoms): 228 to 445 s each on 16 vCPUs (AMD EPYC, Intel Xeon)."]}